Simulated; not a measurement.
{"formula": "K2Al2O3F2", "space_group": "C2/m", "property": "refractive index and optical absorption", "method": {"name": "r²SCAN by independent particles, moved to HSE06's gap, without excitons, local fields, phonons or spin–orbit coupling", "program": "dft", "known_error": "In our tests on 54 crystals with direct gaps over 1.2 eV, it missed the refractive index measured below the gap by 3% on average, while Abbe numbers were about a quarter too high, and absorption near the edge was often only half the measured."}, "notes": ["The remaining notes are on the crystal's structure and ground state.", "The gap in r²SCAN is typically 20 to 30% too narrow, by our tests."], "values": {"refractive_index_at_long_wavelengths": 1.48, "electronic_permittivity": 2.18, "refractive_index_at_589_nm": 1.49, "birefringence_at_long_wavelengths": 0.006, "birefringence_at_589_nm": 0.006, "abbe_number": 71, "onset_of_direct_absorption_at_1_per_μm_eV": 6.86, "onset_above_band_gap_eV": 1.03, "onset_of_direct_absorption_at_10_per_μm_eV": 7.72, "direct_absorption_at_589_nm_per_μm": 0, "efficiency_of_an_ideal_solar_cell_0.5_μm_thick_by_direct_absorption_percent": 0.0}, "structure": {"cell": {"a": 11.251, "b": 8.147, "c": 6.087, "beta": 91.72}, "sites": [["K", "4i", 0.1002, 0, 0.7421], ["K", "4i", 0.3387, 0, 0.3311], ["Al", "8j", 0.1257, 0.2982, 0.1468], ["O", "4e", 0.25, 0.25, 0], ["O", "4g", 0, 0.2363, 0], ["O", "4i", 0.3762, 0, 0.7646], ["F", "8j", 0.1318, 0.1834, 0.388]], "relaxed_in": "r²SCAN", "starting_structure": "a calculated one from the Materials Project"}, "ground_state": {"method": "r²SCAN", "program": "dft", "energy_above_hull_meV_per_atom": 23, "magnetic_order": "none"}, "notes_on_the_results": {"notes": ["Every transition is moved up by 1.03 eV, which makes the least direct gap 5.83 eV, as in HSE06. That is also its band gap.", "The transition across r²SCAN's least direct gap, at Γ, is weak: its Kane energy 2|p|²/m is 0.03 eV, as a mean over polarisations. The first transition at that point whose mean Kane energy is 1 eV or more lies 1.08 eV higher.", "Direct absorption that is under 1 per μm, but can still matter in a thick piece, begins at the least direct gap of 5.83 eV.", "Some polarisation reaches 1 per μm at 6.49 eV, and at 6.96 eV all of them do, a spread of 0.47 eV. The first polarisation lies at 21° from a and the last along c, 68° apart.", "Up to 13 eV, the mean ε₂, smoothed, has a peak of 2.1 at 10.1 eV.", "The onsets share the error of HSE06's gap. In our tests on crystals other than halides to which it gave 4 to 6 eV, HSE06 missed 14 measured band gaps by 0.4 eV on average, nearly always too narrow, and 28 edges of absorption by as much, either way."]}, "run_times": {"this_property": ["HSE06 single point with band energies (18 atoms, 3×3×3 k-mesh, bands at 5 k-points): 16 s on 16 vCPUs (AMD EPYC).", "r²SCAN single point with independent-particle optics, 2 runs (18 atoms, 72 k-points): 17 s (1 k-point for the optics, 36 empty bands) and 4.2 min (58 empty bands) on 4 vCPUs (AMD EPYC).", "Together these used 22 vCPU-minutes."]}}